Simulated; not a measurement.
{"formula": "Pd7PtAu4", "space_group": "P-1", "property": "magnetic ground state among collinear orders", "method": {"name": "r²SCAN", "program": "dft", "known_error": "On metals with no moment on V to Ni or in an f shell in our tests, it told rightly whether a magnet has a net moment or is an antiferromagnet in 4 of 7, gave moments to 7 of 18 that have no magnetic order, and made weak magnets' moments several times too large. Its competing phases and elements may have used any of our builds. Put on one zero, their energies agreed within 0.13 meV per atom in nine of ten, but about one magnetic run in fifty ended in another state."}, "notes": ["The moments are spins alone, and a site's is that within a sphere whose radius is about 0.4 of its atom's shortest bond.", "A label such as Pd1 counts that element's sites, in the structure's order.", "The values with spin–orbit coupling rest on a further run, with no atom moved and the spins started along c. All the others leave it out."], "caution": "Some of these results are doubtful; see the notes after them.", "values": {"magnetic_order": "ferromagnetic", "kind_of_order_is_decided_in_this_method": false, "net_moment_μB_per_formula_unit": 1.3, "magnetisation_T": 0.08, "site_moments_μB": {"Pd1": 0.15, "Pd2": 0.13, "Pd3": 0.11, "Pd4": 0.2, "Pt": 0.28}, "spin_polarisation_at_fermi_level_percent": -33, "with_spin_orbit": {"sizes_of_spin_moments_μB": {"Pd": 0.0, "Pt": 0.0}, "net_spin_moment_μB_per_formula_unit": 0.0}, "without_it_on_the_same_k_points": {"sizes_of_spin_moments_μB": {"Pd": 0.16, "Pt": 0.31}, "net_spin_moment_μB_per_formula_unit": 1.45}, "list_of_orders": [{"order": "parallel spins", "energy_meV_per_magnetic_atom": 0}, {"order": "no moments", "energy_meV_per_magnetic_atom": 3.8}]}, "structure": {"cell": {"a": 4.85, "b": 5.608, "c": 7.172, "alpha": 89.51, "beta": 76.95, "gamma": 90.07}, "sites": [["Pd", "1a", 0, 0, 0], ["Pd", "2i", 0.2181, 0.498, 0.33], ["Pd", "2i", 0.2753, 0.7492, 0.6722], ["Pd", "2i", 0.4998, 0.7457, 0.9993], ["Pt", "1c", 0, 0.5, 0], ["Au", "2i", 0.2251, 0.0003, 0.3296], ["Au", "2i", 0.2806, 0.2563, 0.667]], "relaxed_in": "r²SCAN", "starting_structure": "a calculated one from the Alexandria database"}, "ground_state": {"method": "r²SCAN", "program": "dft", "energy_above_hull_meV_per_atom": 47}, "notes_on_the_results": {"notes": ["By their coarse meshes of k-points, the list's energies can be several meV off.", "The polarisation is averaged over about 0.1 eV, and is negative since it favours the minority spin.", "The magnetic order is undecided, since the lowest states are too close to rank with confidence. One of them has no moments, and the values are for another. DFT often gives a metal weak moments that the real one lacks, so this one's may not be real.", "This is the lowest state found from 19 collinear starts. The list's distances and energies, per magnetic atom, are from rougher runs with fewer k-points, on the structure relaxed from parallel spins. With the two compared states relaxed and with the full k-points, the best other state lies 1.7 meV per magnetic atom higher. The atoms that count as magnetic here are 3/7 of the Pd and all of the Pt.", "Its states at the Fermi level have no value with spin–orbit coupling, since the ground state and the further runs with it and without it don't all have the same net moment, which may or may not be the coupling's doing.", "The moments vanish in a run with spin–orbit coupling, so the magnetic order that is given may exist only without it."]}}